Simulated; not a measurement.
{"material": "amorphous Co₄₂Fe₃₈B₂₀", "nominal_atomic_percent": {"B": 20.0, "Co": 42.0, "Fe": 38.0}, "how_its_cells_were_made": "The learned potential PET-OMat-S 1.0 cooled 4 melts of about 100 atoms (starting temperature 2600 to 2800 K) at 71 to 77 K/ps, with its pressure corrected to DFT's, to 45% of their starting temperature, and then to 300 K in a few ps. VASP, in r²SCAN at one k-point, with collinear spin from a ferromagnetic start, then relaxed each glass's atoms and volume at 0 K. So fast a quench leaves more disorder than a real glass has, and the composition may really crystallise or unmix.", "cell": "Number 1 of 4. One cell's values scatter about the glass's.", "atoms_in_the_cell": {"B": 20, "Co": 42, "Fe": 38}, "structure": {"method": "A learned potential's quench, relaxed in r²SCAN by VASP.", "cubic_cell_side_angstrom": 10.066, "positions_angstrom": {"B": [[0.92, 0.72, 4.2], [2.51, 5.96, 9.16], [7.12, 4.99, 2.83], [0.82, 1.0, 9.68], [4.84, 4.28, 0.62], [5.22, 1.77, 6.95], [8.97, 4.5, 0.22], [9.66, 5.08, 8.82], [0.71, 6.56, 6.64], [9.59, 7.22, 5.42], [6.39, 9.92, 4.76], [0.13, 7.1, 3.6], [9.34, 1.33, 0.31], [5.97, 9.91, 1.32], [3.68, 5.12, 3.64], [5.44, 5.84, 1.23], [8.56, 4.3, 3.69], [3.06, 8.38, 1.67], [0.67, 3.35, 5.95], [7.84, 4.74, 6.39]], "Co": [[6.65, 6.83, 9.39], [9.16, 8.24, 2.23], [5.49, 6.43, 3.32], [8.91, 6.26, 7.25], [6.31, 1.84, 5.23], [7.2, 2.89, 3.05], [7.81, 8.23, 5.82], [8.06, 2.69, 9.57], [1.55, 7.29, 5.03], [1.44, 2.27, 1.33], [3.58, 8.51, 5.44], [5.93, 9.86, 6.88], [1.49, 5.48, 3.12], [9.38, 0.92, 8.21], [5.71, 7.96, 5.07], [7.86, 0.75, 1.58], [3.52, 2.7, 7.22], [5.41, 9.02, 9.29], [6.56, 4.58, 4.71], [6.15, 2.21, 0.93], [1.8, 9.84, 5.85], [1.77, 9.76, 0.9], [4.85, 7.72, 7.51], [8.18, 0.8, 3.92], [5.04, 7.84, 1.32], [5.37, 3.52, 8.97], [7.2, 6.72, 1.77], [1.18, 7.32, 1.4], [3.63, 9.95, 7.57], [7.16, 2.13, 7.52], [3.86, 2.55, 1.17], [0.37, 3.05, 9.47], [5.13, 4.12, 2.6], [4.06, 0.15, 0.98], [8.09, 0.37, 6.3], [2.7, 3.46, 2.99], [2.22, 2.16, 5.17], [9.72, 9.12, 4.49], [6.9, 8.87, 3.05], [2.72, 1.45, 9.4], [10.01, 1.38, 5.79], [9.26, 3.55, 7.34]], "Fe": [[9.35, 5.53, 2.26], [9.88, 5.14, 5.13], [3.71, 5.0, 7.41], [3.29, 5.65, 1.35], [2.58, 7.27, 7.3], [9.66, 9.2, 9.98], [9.12, 3.03, 1.71], [4.42, 5.99, 5.44], [4.59, 5.97, 9.32], [6.98, 4.51, 0.82], [5.48, 1.25, 3.01], [4.34, 3.3, 4.8], [1.55, 9.53, 8.45], [2.92, 3.85, 9.5], [4.17, 0.73, 5.27], [2.73, 1.09, 3.08], [3.13, 8.02, 9.64], [5.0, 1.25, 9.01], [7.28, 0.48, 9.26], [5.82, 3.92, 6.75], [10.04, 8.69, 6.93], [2.26, 4.72, 5.33], [1.0, 5.11, 0.47], [7.45, 4.75, 8.53], [3.24, 7.14, 3.37], [6.52, 6.33, 6.76], [7.89, 8.42, 8.18], [1.28, 4.8, 7.66], [1.37, 1.95, 7.55], [0.71, 7.09, 8.79], [8.91, 6.65, 0.06], [4.49, 9.17, 3.24], [0.07, 0.58, 2.31], [1.65, 8.94, 3.23], [8.01, 6.61, 4.08], [8.35, 2.97, 5.29], [0.4, 3.0, 3.74], [7.42, 8.64, 0.63]]}}, "density": {"method": "The volume that VASP's r²SCAN gave after the learned potential's quench.", "known_error": "Against 31 measured amorphous metals it was 3% high on average, and its root-mean-square error in a change was 9%.", "g_per_cm3": 7.84}}